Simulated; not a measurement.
{"material": "CoAl(110) on NiGe(111) (MnP structure)", "family": "metal films on silicides and a germanide", "design": {"metal": "CoAl(110)", "substrate": "NiGe(111)"}, "interface": "CoAl(110) on NiGe(111) (MnP structure)", "metal_structure": "caesium chloride", "model": "A clean film on a clean face, at 0 K. It is strained to a common cell with at least six of its atoms to a layer, and never to a smaller one or a multiple of that, even where the two lattices match, so it usually meets the face at many different sites. The work of adhesion is the work to part them, or twice the metal's surface energy if that is less. The contact angle follows from it by the Young–Dupré equation.", "method": "r²SCAN+rVV10 with PAW at 450 eV, in the DFT code. The learned potential PET-MAD searched for the face's reconstruction and the film's placing, and DFT relaxed the lowest that it found, with the ceramic's lower half held and the film's outer layers rigid. There is no dipole correction. Each material's crystal and surface energy, and an insulator's band edges, were calculated once beforehand, and aren't among this design's timed runs.", "check_against_measurements": {"summary": "No measurement of wetting was found for these crystals, so the values are unchecked. On insulating oxides and halides, the same method's changes were 0.73 J/m² off, against 0.84 for predicting none.", "properties": {}}, "warnings": ["The film is perfectly ordered, and none of its elements is let gather at a face. Its contact angle is only formal."], "work_of_adhesion_J_per_m2": 3.01, "work_to_part_J_per_m2": 3.01, "work_to_part_before_sides_relax_J_per_m2": 3.37, "work_to_part_by_PET_MAD_J_per_m2": 2.55, "given_back_as_sides_relax_J_per_m2": {"film": 0.17, "ceramic": 0.19}, "contact_angle_degrees": 83, "metal_surface_energy_J_per_m2": 2.67, "ceramic_surface_energy_mean_of_both_faces_J_per_m2": 1.65, "first_layer_above_highest_ceramic_atom_angstrom": 2.02, "first_layer_to_nearest_ceramic_atom": {"Al–Ge": {"least_angstrom": 2.53, "mean_angstrom": 2.65, "film_atoms": 11, "film_atoms_near_the_least": 11, "near_means_within_angstrom": 0.35}, "Al–Ni": {"least_angstrom": 2.52, "mean_angstrom": 3.03, "film_atoms": 11, "film_atoms_near_the_least": 6, "near_means_within_angstrom": 0.35}, "Co–Ge": {"least_angstrom": 2.27, "mean_angstrom": 2.39, "film_atoms": 11, "film_atoms_near_the_least": 11, "near_means_within_angstrom": 0.35}, "Co–Ni": {"least_angstrom": 2.64, "mean_angstrom": 3.1, "film_atoms": 11, "film_atoms_near_the_least": 6, "near_means_within_angstrom": 0.35}}, "in_the_top_angstrom_of_a_cell_of_the_bare_face": "3 Ge", "area_angstrom2": 122.4, "film_principal_strains": [0.0264, -0.0346], "angle_as_laid_between_film_shortest_in_plane_bond_and_face_shortest_repeat_degrees": 13.7, "k_mesh": [4, 2, 1], "crystals": ["NiGe is indexed in Pnma, with a = 5.301 Å, b = 3.433 Å, c = 5.782 Å, as DFT relaxed it. It started from the Crystallography Open Database's entry 9008935, which PET-MAD relaxed first.", "CoAl is indexed in Pm-3m, with a = 2.818 Å, as DFT relaxed it. It started from the Materials Project's entry mp-284, which PET-MAD relaxed first."], "structure_relaxed_by_PET_MAD": {"cell_angstrom": [[-1.866, 6.46, 0.0], [-17.08, -6.46, 0.0], [0.0, 0.0, 27.876]], "elements": ["Ge", "Ge", "Ge", "Ni", "Ni", "Ni", "Ge", "Ge", "Ge", "Ge", "Ge", "Ge", "Ni", "Ni", "Ni", "Ge", "Ge", "Ge", "Ni", "Ni", "Ni", "Ni", "Ni", "Ni", "Ge", "Ge", "Ge", "Ni", "Ni", "Ni", "Ge", "Ge", "Ge", "Ge", "Ge", "Ge", "Ni", "Ni", "Ni", "Ge", "Ge", "Ge", "Ni", "Ni", "Ni", "Ni", "Ni", "Ni", "Ge", "Ge", "Ge", "Ni", "Ni", "Ni", "Ge", "Ge", "Ge", "Ge", "Ge", "Ge", "Ni", "Ni", "Ni", "Ge", "Ge", "Ge", "Ni", "Ni", "Ni", "Ni", "Ni", "Ni", "Ge", "Ge", "Ge", "Ni", "Ni", "Ni", "Ge", "Ge", "Ge", "Ge", "Ge", "Ge", "Ni", "Ni", "Ni", "Ge", "Ge", "Ge", "Ni", "Ni", "Ni", "Ni", "Ni", "Ni", "Al", "Al", "Al", "Al", "Al", "Al", "Al", "Al", "Al", "Al", "Al", "Co", "Co", "Co", "Co", "Co", "Co", "Co", "Co", "Co", "Co", "Co", "Al", "Al", "Al", "Al", "Al", "Al", "Al", "Al", "Al", "Al", "Al", "Co", "Co", "Co", "Co", "Co", "Co", "Co", "Co", "Co", "Co", "Co", "Al", "Al", "Al", "Al", "Al", "Al", "Al", "Al", "Al", "Al", "Al", "Co", "Co", "Co", "Co", "Co", "Co", "Co", "Co", "Co", "Co", "Co", "Al", "Al", "Al", "Al", "Al", "Al", "Al", "Al", "Al", "Al", "Al", "Co", "Co", "Co", "Co", "Co", "Co", "Co", "Co", "Co", "Co", "Co"], "positions_angstrom": [[-10.265, -3.475, 5.5], [-5.816, 2.986, 5.5], [-16.581, -3.475, 5.5], [-11.937, -1.825, 5.874], [-5.622, -1.825, 5.874], [-18.252, -1.825, 5.874], [-10.436, -0.046, 5.765], [-4.12, -0.046, 5.765], [-16.751, -0.046, 5.765], [-7.812, -1.025, 5.924], [-3.363, 5.435, 5.924], [-14.127, -1.025, 5.924], [-12.694, 0.759, 6.163], [-6.379, 0.759, 6.163], [-17.143, -5.702, 6.163], [-8.301, 2.28, 6.201], [-1.985, 2.28, 6.201], [-12.75, -4.18, 6.201], [-10.525, 1.978, 6.999], [-4.21, 1.978, 6.999], [-14.974, -4.482, 6.999], [-9.61, -1.88, 7.229], [-5.161, 4.58, 7.229], [-15.925, -1.88, 7.229], [-11.903, -2.216, 8.124], [-7.454, 4.244, 8.124], [-18.219, -2.216, 8.124], [-7.413, -0.646, 8.326], [-2.964, 5.814, 8.326], [-13.729, -0.646, 8.326], [-12.296, 1.18, 8.425], [-5.98, 1.18, 8.425], [-16.745, -5.28, 8.425], [-9.702, 0.144, 8.519], [-3.387, 0.144, 8.519], [-16.018, 0.144, 8.519], [-8.284, 1.981, 8.674], [-1.968, 1.981, 8.674], [-12.733, -4.479, 8.674], [-8.224, -2.922, 8.74], [-3.775, 3.539, 8.74], [-14.54, -2.922, 8.74], [-10.491, -3.268, 9.642], [-6.042, 3.192, 9.642], [-16.806, -3.268, 9.642], [-11.472, -0.655, 9.914], [-5.157, -0.655, 9.914], [-17.788, -0.655, 9.914], [-7.395, -0.996, 10.679], [-2.943, 5.55, 10.686], [-13.704, -1.014, 10.675], [-9.25, 0.46, 10.837], [-2.951, 0.51, 10.85], [-15.565, 0.452, 10.841], [-7.827, 2.328, 10.96], [-1.518, 2.365, 10.944], [-12.256, -4.166, 10.95], [-11.368, 1.274, 11.508], [-5.091, 1.325, 11.495], [-15.829, -5.189, 11.537], [-10.125, 3.186, 11.019], [-3.838, 3.256, 11.01], [-14.564, -3.298, 11.002], [-10.19, -1.781, 11.538], [-5.764, 4.708, 11.519], [-16.512, -1.785, 11.515], [-6.092, -2.176, 12.226], [-1.661, 4.333, 12.191], [-12.378, -2.205, 12.201], [-7.129, 0.608, 12.45], [-0.808, 0.725, 12.522], [-13.382, 0.59, 12.464], [-9.093, 0.156, 14.326], [-2.925, 0.344, 14.271], [-15.47, 0.206, 14.299], [-11.403, 0.937, 14.025], [-5.228, 1.15, 13.979], [-15.887, -5.496, 14.043], [-8.87, -3.327, 14.265], [-4.434, 3.3, 14.226], [-15.221, -3.315, 14.261], [-11.499, -3.944, 13.955], [-7.121, 2.749, 13.988], [-0.823, 2.673, 14.019], [-10.651, -1.731, 14.056], [-6.187, 4.921, 14.002], [-16.929, -1.664, 13.947], [-12.877, -0.97, 14.277], [-6.532, -0.885, 14.349], [-19.154, -0.932, 14.278], [-8.354, -1.538, 12.895], [-3.944, 5.084, 12.85], [-14.657, -1.545, 12.856], [-9.188, 2.042, 12.976], [-2.895, 2.193, 12.932], [-13.617, -4.382, 12.95], [-16.738, 4.314, 16.472], [-17.143, -0.453, 16.305], [-21.568, 3.056, 16.362], [-19.346, 1.256, 16.327], [-21.951, -1.599, 16.367], [-24.54, -4.585, 16.413], [-24.129, 0.151, 16.358], [-26.751, -2.756, 16.492], [-29.412, -5.73, 16.389], [-29.037, -1.043, 16.422], [-14.571, 2.499, 16.37], [-14.722, 0.161, 16.503], [-16.943, 1.952, 16.377], [-19.533, -1.061, 16.526], [-19.198, 3.621, 16.318], [-21.727, 0.702, 16.54], [-24.387, -2.244, 16.28], [-22.085, -3.963, 16.383], [-26.614, -0.427, 16.402], [-29.244, -3.397, 16.2], [-26.997, -5.104, 16.29], [-31.421, -1.603, 16.441], [-13.58, -0.739, 18.42], [-15.848, 1.028, 18.394], [-18.394, -1.936, 18.391], [-18.067, 2.778, 18.362], [-20.642, -0.161, 18.437], [-23.25, -3.082, 18.36], [-22.896, 1.619, 18.405], [-25.46, -1.318, 18.377], [-28.099, -4.259, 18.353], [-27.731, 0.448, 18.379], [-30.293, -2.513, 18.378], [-16.017, -1.324, 18.412], [-18.228, 0.426, 18.399], [-20.84, -2.506, 18.412], [-20.457, 2.189, 18.406], [-23.074, -0.741, 18.406], [-25.662, -3.674, 18.396], [-25.295, 1.025, 18.399], [-27.897, -1.904, 18.412], [-30.492, -4.845, 18.402], [-30.123, -0.148, 18.405], [-15.639, 3.368, 18.417], [-16.757, 4.251, 20.383], [-17.122, -0.447, 20.383], [-21.585, 3.077, 20.383], [-19.353, 1.315, 20.383], [-21.95, -1.622, 20.383], [-24.546, -4.558, 20.383], [-24.181, 0.14, 20.383], [-26.778, -2.796, 20.383], [-29.374, -5.732, 20.383], [-29.009, -1.034, 20.383], [-14.525, 2.49, 20.383], [-14.708, 0.14, 20.383], [-16.939, 1.902, 20.383], [-19.536, -1.034, 20.383], [-19.171, 3.664, 20.383], [-21.767, 0.728, 20.383], [-24.364, -2.209, 20.383], [-22.132, -3.971, 20.383], [-26.595, -0.447, 20.383], [-29.192, -3.383, 20.383], [-26.96, -5.145, 20.383], [-31.423, -1.622, 20.383], [-13.592, -0.74, 22.376], [-15.824, 1.021, 22.376], [-18.42, -1.915, 22.376], [-18.055, 2.783, 22.376], [-20.651, -0.153, 22.376], [-23.248, -3.09, 22.376], [-22.883, 1.609, 22.376], [-25.479, -1.328, 22.376], [-28.076, -4.264, 22.376], [-27.711, 0.434, 22.376], [-30.307, -2.502, 22.376], [-16.006, -1.328, 22.376], [-18.238, 0.434, 22.376], [-20.834, -2.502, 22.376], [-20.469, 2.196, 22.376], [-23.065, -0.741, 22.376], [-25.662, -3.677, 22.376], [-25.297, 1.021, 22.376], [-27.893, -1.915, 22.376], [-30.49, -4.852, 22.376], [-30.125, -0.153, 22.376], [-15.641, 3.37, 22.376]]}, "structure_relaxed_by_DFT": {"cell_angstrom": [[-1.866, 6.46, 0.0], [-17.08, -6.46, 0.0], [0.0, 0.0, 27.876]], "elements": ["Ge", "Ge", "Ge", "Ni", "Ni", "Ni", "Ge", "Ge", "Ge", "Ge", "Ge", "Ge", "Ni", "Ni", "Ni", "Ge", "Ge", "Ge", "Ni", "Ni", "Ni", "Ni", "Ni", "Ni", "Ge", "Ge", "Ge", "Ni", "Ni", "Ni", "Ge", "Ge", "Ge", "Ge", "Ge", "Ge", "Ni", "Ni", "Ni", "Ge", "Ge", "Ge", "Ni", "Ni", "Ni", "Ni", "Ni", "Ni", "Ge", "Ge", "Ge", "Ni", "Ni", "Ni", "Ge", "Ge", "Ge", "Ge", "Ge", "Ge", "Ni", "Ni", "Ni", "Ge", "Ge", "Ge", "Ni", "Ni", "Ni", "Ni", "Ni", "Ni", "Ge", "Ge", "Ge", "Ni", "Ni", "Ni", "Ge", "Ge", "Ge", "Ge", "Ge", "Ge", "Ni", "Ni", "Ni", "Ge", "Ge", "Ge", "Ni", "Ni", "Ni", "Ni", "Ni", "Ni", "Al", "Al", "Al", "Al", "Al", "Al", "Al", "Al", "Al", "Al", "Al", "Co", "Co", "Co", "Co", "Co", "Co", "Co", "Co", "Co", "Co", "Co", "Al", "Al", "Al", "Al", "Al", "Al", "Al", "Al", "Al", "Al", "Al", "Co", "Co", "Co", "Co", "Co", "Co", "Co", "Co", "Co", "Co", "Co", "Al", "Al", "Al", "Al", "Al", "Al", "Al", "Al", "Al", "Al", "Al", "Co", "Co", "Co", "Co", "Co", "Co", "Co", "Co", "Co", "Co", "Co", "Al", "Al", "Al", "Al", "Al", "Al", "Al", "Al", "Al", "Al", "Al", "Co", "Co", "Co", "Co", "Co", "Co", "Co", "Co", "Co", "Co", "Co"], "positions_angstrom": [[-10.265, -3.475, 5.5], [-5.816, 2.986, 5.5], [-16.581, -3.475, 5.5], [-11.937, -1.825, 5.874], [-5.622, -1.825, 5.874], [-18.252, -1.825, 5.874], [-10.436, -0.046, 5.765], [-4.12, -0.046, 5.765], [-16.751, -0.046, 5.765], [-7.812, -1.025, 5.924], [-3.363, 5.435, 5.924], [-14.127, -1.025, 5.924], [-12.694, 0.759, 6.163], [-6.379, 0.759, 6.163], [-17.143, -5.702, 6.163], [-8.301, 2.28, 6.201], [-1.985, 2.28, 6.201], [-12.75, -4.18, 6.201], [-10.525, 1.978, 6.999], [-4.21, 1.978, 6.999], [-14.974, -4.482, 6.999], [-9.61, -1.88, 7.229], [-5.161, 4.58, 7.229], [-15.925, -1.88, 7.229], [-11.903, -2.216, 8.124], [-7.454, 4.244, 8.124], [-18.219, -2.216, 8.124], [-7.413, -0.646, 8.326], [-2.964, 5.814, 8.326], [-13.729, -0.646, 8.326], [-12.296, 1.18, 8.425], [-5.98, 1.18, 8.425], [-16.745, -5.28, 8.425], [-9.702, 0.144, 8.519], [-3.387, 0.144, 8.519], [-16.018, 0.144, 8.519], [-8.284, 1.981, 8.674], [-1.968, 1.981, 8.674], [-12.733, -4.479, 8.674], [-8.224, -2.922, 8.74], [-3.775, 3.539, 8.74], [-14.54, -2.922, 8.74], [-10.491, -3.268, 9.642], [-6.042, 3.192, 9.642], [-16.806, -3.268, 9.642], [-11.472, -0.655, 9.914], [-5.157, -0.655, 9.914], [-17.788, -0.655, 9.914], [-7.4, -1.006, 10.68], [-2.946, 5.524, 10.68], [-13.709, -1.019, 10.671], [-9.249, 0.439, 10.851], [-2.947, 0.485, 10.854], [-15.569, 0.44, 10.857], [-7.83, 2.313, 10.954], [-1.52, 2.341, 10.931], [-12.262, -4.177, 10.944], [-11.402, 1.277, 11.437], [-5.123, 1.311, 11.444], [-15.865, -5.182, 11.464], [-10.117, 3.176, 11.024], [-3.839, 3.237, 11.014], [-14.564, -3.293, 11.012], [-10.198, -1.787, 11.541], [-5.763, 4.705, 11.504], [-16.52, -1.782, 11.505], [-6.09, -2.202, 12.209], [-1.671, 4.274, 12.167], [-12.397, -2.238, 12.187], [-7.162, 0.62, 12.463], [-0.82, 0.731, 12.506], [-13.395, 0.605, 12.461], [-9.064, 0.133, 14.294], [-2.92, 0.324, 14.258], [-15.468, 0.204, 14.28], [-11.364, 0.891, 13.941], [-5.21, 1.133, 13.929], [-15.883, -5.488, 13.992], [-8.906, -3.357, 14.25], [-4.455, 3.305, 14.177], [-15.272, -3.298, 14.2], [-11.484, -3.938, 13.921], [-7.119, 2.741, 13.943], [-0.817, 2.676, 13.972], [-10.645, -1.73, 14.001], [-6.198, 4.921, 13.931], [-16.94, -1.638, 13.902], [-12.874, -0.97, 14.243], [-6.524, -0.887, 14.318], [-19.138, -0.923, 14.229], [-8.344, -1.553, 12.878], [-3.942, 5.105, 12.823], [-14.663, -1.506, 12.83], [-9.21, 2.03, 12.971], [-2.906, 2.171, 12.928], [-13.632, -4.384, 12.959], [-16.74, 4.326, 16.406], [-17.14, -0.452, 16.25], [-21.566, 3.052, 16.304], [-19.336, 1.261, 16.277], [-21.968, -1.595, 16.311], [-24.534, -4.582, 16.362], [-24.12, 0.151, 16.301], [-26.746, -2.735, 16.435], [-29.41, -5.716, 16.316], [-29.048, -1.022, 16.361], [-14.572, 2.502, 16.304], [-14.709, 0.172, 16.456], [-16.936, 1.958, 16.304], [-19.551, -1.065, 16.457], [-19.197, 3.62, 16.262], [-21.712, 0.707, 16.497], [-24.374, -2.25, 16.233], [-22.082, -3.963, 16.33], [-26.628, -0.419, 16.334], [-29.265, -3.37, 16.232], [-27.014, -5.064, 16.204], [-31.43, -1.6, 16.396], [-13.58, -0.73, 18.363], [-15.847, 1.032, 18.332], [-18.397, -1.931, 18.326], [-18.064, 2.781, 18.301], [-20.638, -0.159, 18.382], [-23.25, -3.079, 18.302], [-22.891, 1.62, 18.347], [-25.462, -1.309, 18.313], [-28.094, -4.252, 18.294], [-27.733, 0.455, 18.313], [-30.301, -2.501, 18.329], [-16.022, -1.325, 18.345], [-18.227, 0.429, 18.331], [-20.843, -2.505, 18.339], [-20.452, 2.196, 18.337], [-23.077, -0.74, 18.345], [-25.663, -3.668, 18.328], [-25.292, 1.031, 18.334], [-27.904, -1.897, 18.342], [-30.487, -4.833, 18.335], [-30.125, -0.138, 18.337], [-15.643, 3.372, 18.346], [-16.758, 4.256, 20.325], [-17.123, -0.442, 20.325], [-21.586, 3.082, 20.325], [-19.354, 1.32, 20.325], [-21.951, -1.617, 20.325], [-24.547, -4.553, 20.325], [-24.182, 0.145, 20.325], [-26.779, -2.791, 20.325], [-29.375, -5.728, 20.325], [-29.01, -1.029, 20.325], [-14.526, 2.494, 20.325], [-14.709, 0.145, 20.325], [-16.94, 1.907, 20.325], [-19.537, -1.029, 20.325], [-19.172, 3.669, 20.325], [-21.768, 0.733, 20.325], [-24.365, -2.204, 20.325], [-22.133, -3.966, 20.325], [-26.596, -0.442, 20.325], [-29.193, -3.378, 20.325], [-26.961, -5.14, 20.325], [-31.424, -1.617, 20.325], [-13.593, -0.736, 22.318], [-15.825, 1.026, 22.318], [-18.421, -1.91, 22.318], [-18.056, 2.788, 22.318], [-20.653, -0.148, 22.318], [-23.249, -3.085, 22.318], [-22.884, 1.614, 22.318], [-25.48, -1.323, 22.318], [-28.077, -4.259, 22.318], [-27.712, 0.439, 22.318], [-30.308, -2.498, 22.318], [-16.007, -1.323, 22.318], [-18.239, 0.439, 22.318], [-20.835, -2.498, 22.318], [-20.47, 2.201, 22.318], [-23.067, -0.736, 22.318], [-25.663, -3.672, 22.318], [-25.298, 1.026, 22.318], [-27.894, -1.91, 22.318], [-30.491, -4.847, 22.318], [-30.126, -0.148, 22.318], [-15.642, 3.375, 22.318]]}, "run_times": ["search of a film's placings with PET-MAD (184 atoms): 242 s on 16 vCPUs (AMD EPYC).", "r²SCAN+rVV10 relaxation of a slab, 5 runs (88 to 184 atoms): 155 to 2,173 s each on 16 vCPUs (AMD EPYC, Intel Xeon)."]}